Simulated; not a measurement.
{"formula": "NaLi2PdF8", "space_group": "P2/m", "property": "orbital make-up of the electronic states", "method": {"name": "r²SCAN, with Löwdin's projections of the states", "program": "our DFT code", "known_error": "In our tests on 61 crystals, our DFT code and VASP agreed within 0.05 eV on a centre and 1 point on a share nine times in ten, but another choice of orbitals often changes a share by 10 to 60% of itself, and typically moves a centre by 0.1 eV, or by 0.3 for an early metal's d and 0.7 for a metal's p."}, "notes": ["Our DFT code projects the states on free atoms' orbitals, made orthogonal by Löwdin's method, and our own script averages over energy, so counts and shares are approximate.", "A shell's centre is the mean energy of the middle 80% of its filled states, over all its element's atoms, and its marks are the means around their 10% and 90% points. Its count includes its share of the bonds, so a formally empty shell has one too.", "What a shell has below the lowest energy that is counted, as in the 2s bands of N, O and F, is left out, so its count can be short.", "Energies are from the valence-band top, and states are counted down to −12 eV. A shell may have gaps between its marks, so its centre is a mean and needn't be a level. Weight in a distant band can pull a mark far out, and the centre too.", "The shares of the highest filled and the lowest empty state are means over any states that are degenerate with them. Those within 0.3 eV can differ, since a flatter band nearby can outweigh that state.", "The rest of the states lies in shells that aren't named, such as most elements' outer s, or in no orbital, as between the atoms. Most metals' empty p shells aren't projected on, so their neighbours' counts and shares take in part of that weight.", "The remaining notes are on the crystal's structure and ground state.", "Where the moments lie on non-metals, the gap in r²SCAN can be far narrower than a hybrid functional's.", "r²SCAN can choose the wrong magnetic order, or give one to a crystal that really has none."], "caution": "The crystal's structure or ground state is in some doubt; see the notes after the results.", "values": {"filled_shells": {"Pd 4d": {"electrons_per_atom": 7.5, "centre_eV": -3.35, "lower_mark_eV": -5.8, "upper_mark_eV": -0.2}, "F 2p": {"electrons_per_atom": 5.6, "centre_eV": -2.55, "lower_mark_eV": -4.9, "upper_mark_eV": -1.1}}, "shares_within_0.3_eV_of_the_valence_band_top_percent": {"F 2p": 57, "Pd 4d": 41, "the rest": 2}, "shares_within_0.3_eV_of_the_conduction_band_bottom_percent": {"F 2p": 97, "the rest": 3}, "shares_of_the_highest_filled_state_percent": {"F 2p": 61, "Pd 4d": 38, "the rest": 1}, "shares_of_the_lowest_empty_state_percent": {"F 2p": 96, "the rest": 4}, "other_spins_edge_below_the_valence_band_top_eV": 0.0, "other_spins_edge_above_the_conduction_band_bottom_eV": 1.27, "top_and_bottom_have_opposite_spins": false}, "structure": {"cell": {"a": 4.561, "b": 6.55, "c": 4.68, "beta": 90.46}, "sites": [["Na", "1a", 0, 0, 0], ["Li", "2l", 0.5, 0.2707, 0.5], ["Pd", "1b", 0, 0.5, 0], ["F", "2m", 0.3239, 0, 0.3841], ["F", "2n", 0.2739, 0.5, 0.3129], ["F", "4o", 0.2158, 0.2839, 0.8223]], "relaxed_in": "r²SCAN", "starting_structure": "a calculated one from the Alexandria database"}, "ground_state": {"method": "r²SCAN", "program": "our DFT code", "energy_above_hull_meV_per_atom": 43, "magnetic_order": "ferromagnetic", "kind_of_order_is_decided_in_this_method": false}, "notes_on_the_results": {"notes": ["The remaining notes are on the crystal's structure and ground state.", "The magnetic order is undecided, since the lowest states are too close to rank with confidence."]}, "run_times": {"this_property": ["Our DFT code, r²SCAN single point with density of states (12 atoms, 144 k-points, 1,296-point k-mesh for the density of states, spin-polarised): 1.7 min on 16 vCPUs (Intel Xeon)."]}}